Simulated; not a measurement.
{"material": "LaGa₂ on O-terminated diamond(110)", "family": "contacts to diamond", "design": {"semiconductor": "diamond", "face": "(110)", "contact": "LaGa2", "termination": "O"}, "name": "LaGa₂ on O-terminated diamond(110)", "semiconductor": "diamond", "semiconductor_face": "(110)", "contact": "LaGa2", "contact_structure": "relaxed from COD 8101139", "contact_space_group": "P6/mmm", "spin": "none, so any magnetic order is left out", "terminating_element": "O", "segregated_element": null, "method": "Periodic cells of alternating semiconductor and contact, each with two interfaces and its own orientation of the contact, which takes the strain. The learned potential PET-MAD chose each cell's endings and arrangement. Our DFT code then relaxed all but the semiconductor's middle in r²SCAN (PAW, 480 eV). A barrier joins r²SCAN's Fermi level to the bulk's HSE06 band edges through the electrostatic potential in that middle, with spin–orbit coupling in the valence edge. It and the interface energy are means of the cell's two interfaces. The interface energy is against the bulk semiconductor and the strained contact, whose strain energy is the learned potential's, at the chemical potentials given, which are in the middle of any range that is left free, and against the pure element for any added atoms. That with no reservoir has each cell at the potentials that favour it least, of those that the two crystals allow. A relaxation has settled once its forces are under 0.12 eV/Å and the next step promises under 0.03 eV, or once they are under 0.35 eV/Å and two steps have gained under 0.03 eV.", "check_against_measurements": {"summary": "This method failed its comparison with measurements on such contacts. Against published hole barriers of 38 contacts on bare or terminated diamond, it was 0.62 eV off (root mean square), and 0.31 eV too high on average. The difference between two contacts or terminations was 0.66 eV off, which ties with the 0.67 eV of predicting none. Compounds and interface energies are unchecked. That comparison came before terminated faces were made to keep their order, and a rerun of most of those cases was no better. The calculated gap is 5.30 eV, against a measured 5.47 (as quoted by Baumann and Nemanich, Journal of Applied Physics 83, 2072, 1998). So these values are this method's, and aren't known to be a real contact's.", "properties": {}}, "notes": ["with one cell, the barrier is that of the arrangement found, and another search could give a different one", "the interface energy includes the added atoms' binding, against their own gas or crystal, so it can be negative", "every interface is clean and at 0 K; the search lets the outer 3 to 4 Å of each crystal mix, which for a reactive metal can take up most or all of the contact, as that may be only 11 Å thick", "the search is short and can miss the lowest arrangement, and the barriers have no image lowering or band bending", "the k-mesh is shifted to leave out the zone's centre, so states at a band's very edge aren't sampled; a negative barrier means that the Fermi level lies in the band, and its size is rough", "VASP supplied the band edges' small steps from the k-mesh to the true extrema, and the spin–orbit shift", "each face has one terminating atom for each of its outer atoms, and the search favoured arrangements that keep that layer on it under the contact"], "electron_barrier_eV": 3.71, "hole_barrier_eV": 1.58, "hse06_band_gap_eV": 5.3, "interface_energy_J_per_m2": -1.3, "interface_energy_with_no_reservoir_J_per_m2": -0.93, "values_are": "means over the cells", "cells_without_a_result": 0, "barrier_standard_error_eV": 0.52, "barrier_standard_error_is": "from the 0.52 eV by which such a contact's cells usually scatter", "chemical_potentials_against_the_elements_eV": {"C": 0.0, "La": -1.23, "Ga": -0.62}, "cells": [{"contact_face": "(10-10)", "contact_strains_percent": [-2.9, -4.3], "area_angstrom2": 53.8, "formula": "C156Ga20La12O24", "electron_barrier_eV": 3.71, "hole_barrier_eV": 1.58, "interface_energy_J_per_m2": -1.3, "rough_electron_barriers_at_the_semiconductors_upper_and_lower_faces_from_the_field_in_its_middle_eV": [4.01, 3.42], "k_mesh": [6, 2, 1], "largest_force_eV_per_angstrom": 0.27, "relaxation_settled": true, "thickest_mixed_layer_angstrom": 0.0, "contact_atoms": 32, "contact_atoms_over_3.6_angstrom_from_the_semiconductors": 24, "structure_from_the_learned_potential": {"lattice_angstrom": [[2.518, 3.561, 0.0], [-10.071, 7.121, 0.0], [-3.936, 2.952, 33.412]], "species": ["Ga", "Ga", "Ga", "La", "La", "La", "Ga", "Ga", "O", "O", "O", "O", "O", "O", "O", "O", "O", "O", "O", "O", "C", "C", "C", "C", "C", "C", "C", "C", "C", "C", "C", "C", "C", "C", "C", "C", "C", "C", "C", "C", "C", "C", "C", "C", "C", "C", "C", "C", "C", "C", "C", "C", "C", "C", "C", "C", "C", "C", "C", "C", "C", "C", "C", "C", "C", "C", "C", "C", "C", "C", "C", "C", "C", "C", "C", "C", "C", "C", "C", "C", "C", "C", "C", "C", "C", "C", "C", "C", "C", "C", "C", "C", "C", "C", "C", "C", "C", "C", "C", "C", "C", "C", "C", "C", "C", "C", "C", "C", "C", "C", "C", "C", "C", "C", "C", "C", "C", "C", "C", "C", "C", "C", "C", "C", "C", "C", "C", "C", "C", "C", "C", "C", "C", "C", "C", "C", "C", "C", "C", "C", "C", "C", "C", "C", "C", "C", "C", "C", "C", "C", "C", "C", "C", "C", "C", "C", "C", "C", "C", "C", "C", "C", "C", "C", "C", "C", "C", "C", "C", "C", "C", "C", "C", "C", "C", "C", "O", "O", "O", "O", "O", "O", "O", "O", "O", "O", "O", "O", "La", "La", "La", "Ga", "Ga", "Ga", "Ga", "Ga", "Ga", "La", "La", "La", "Ga", "Ga", "Ga", "Ga", "Ga", "Ga", "La", "La", "La", "Ga", "Ga", "Ga"], "cartesian_positions_angstrom": [[0.106, 1.616, -12.799], [-6.56, 6.196, -12.79], [-3.197, 3.958, -12.775], [-3.508, 6.772, -11.384], [-6.935, 9.339, -11.372], [-0.295, 4.771, -11.389], [0.072, 1.681, -10.369], [-6.385, 6.329, -10.366], [-7.55, 10.532, -9.646], [-0.083, 3.437, -9.627], [-3.683, 4.533, -9.601], [-6.23, 4.567, -9.632], [-6.312, 8.161, -9.642], [-2.626, 3.473, -9.607], [-7.755, 6.384, -9.211], [-1.407, 1.742, -9.226], [-1.353, 5.332, -9.152], [-2.433, 6.235, -9.159], [-4.903, 6.252, -9.225], [-8.618, 8.75, -9.216], [-0.014, 0.104, -8.253], [-0.039, 3.667, -8.229], [-6.279, 7.907, -8.249], [-3.753, 7.907, -8.233], [-1.301, 0.941, -8.132], [-3.79, 4.388, -8.123], [-2.515, 3.614, -8.13], [-7.574, 7.102, -8.101], [-5.001, 7.062, -8.139], [-8.786, 8.023, -8.103], [-2.483, 7.081, -8.034], [-1.31, 4.484, -8.031], [-7.556, 9.792, -7.008], [-6.296, 8.905, -7.006], [-0.015, 2.672, -6.962], [-6.285, 5.339, -6.969], [-7.553, 6.204, -6.918], [-2.513, 2.653, -6.911], [-3.787, 5.356, -6.916], [-1.264, 1.794, -6.899], [1.256, 1.806, -6.916], [-5.033, 6.215, -6.905], [-2.525, 6.22, -6.832], [-1.266, 5.353, -6.835], [0.007, 0.006, -5.699], [-6.302, 8.003, -5.705], [0.001, 3.568, -5.675], [-1.256, 0.889, -5.664], [-7.556, 7.112, -5.668], [-3.78, 8.008, -5.68], [-8.814, 8.019, -5.669], [-2.518, 3.568, -5.654], [-3.779, 4.442, -5.658], [-5.042, 7.118, -5.666], [-1.256, 4.446, -5.623], [-2.528, 7.123, -5.622], [-7.547, 9.785, -4.423], [-6.291, 8.895, -4.427], [0.004, 2.665, -4.412], [-7.553, 6.234, -4.408], [-6.297, 5.342, -4.41], [-1.256, 1.774, -4.405], [-2.515, 2.67, -4.403], [1.26, 1.774, -4.411], [-5.038, 6.236, -4.405], [-3.774, 5.344, -4.402], [-1.253, 5.337, -4.386], [-2.515, 6.235, -4.385], [-7.553, 7.121, -3.147], [-6.294, 8.011, -3.147], [-2.518, 7.121, -3.147], [-3.777, 4.451, -3.147], [-5.036, 7.121, -3.147], [-3.777, 8.011, -3.147], [-2.518, 3.561, -3.147], [-1.259, 4.451, -3.147], [-7.553, 10.682, -3.147], [-8.812, 8.011, -3.147], [0.0, 3.561, -3.147], [-1.259, 0.89, -3.147], [-6.294, 8.902, -1.888], [-7.553, 6.231, -1.888], [-3.777, 5.341, -1.888], [-2.518, 6.231, -1.888], [-6.294, 5.341, -1.888], [-5.036, 6.231, -1.888], [-1.259, 5.341, -1.888], [-2.518, 2.67, -1.888], [-8.812, 8.902, -1.888], [-7.553, 9.792, -1.888], [-1.259, 1.78, -1.888], [0.0, 2.67, -1.888], [-7.553, 7.121, -0.629], [-6.294, 8.011, -0.629], [-2.518, 7.121, -0.629], [-3.777, 4.451, -0.629], [-5.036, 7.121, -0.629], [-3.777, 8.011, -0.629], [-2.518, 3.561, -0.629], [-1.259, 4.451, -0.629], [-7.553, 10.682, -0.629], [-8.812, 8.011, -0.629], [0.0, 3.561, -0.629], [1.259, 4.451, -0.629], [-6.294, 8.902, 0.629], [-7.553, 6.231, 0.629], [-3.777, 5.341, 0.629], [-2.518, 6.231, 0.629], [-6.294, 5.341, 0.629], [-5.036, 6.231, 0.629], [-1.259, 5.341, 0.629], [-2.518, 2.67, 0.629], [-8.812, 8.902, 0.629], [-7.553, 9.792, 0.629], [-1.259, 1.78, 0.629], [0.0, 2.67, 0.629], [-7.553, 7.121, 1.888], [-6.294, 8.011, 1.888], [-2.518, 7.121, 1.888], [-3.777, 4.451, 1.888], [-5.036, 7.121, 1.888], [-3.777, 8.011, 1.888], [-2.518, 3.561, 1.888], [-1.259, 4.451, 1.888], [-7.553, 10.682, 1.888], [-8.812, 8.011, 1.888], [0.0, 3.561, 1.888], [1.259, 4.451, 1.888], [-6.294, 8.902, 3.147], [-7.553, 6.231, 3.147], [-3.777, 5.341, 3.147], [-2.518, 6.231, 3.147], [-6.294, 5.341, 3.147], [-5.036, 6.231, 3.147], [-1.259, 5.341, 3.147], [-2.518, 2.67, 3.147], [-8.812, 8.902, 3.147], [-7.553, 9.792, 3.147], [-1.259, 1.78, 3.147], [0.0, 2.67, 3.147], [-8.814, 8.008, 4.376], [-7.568, 7.103, 4.378], [-0.003, 3.568, 4.379], [-5.021, 3.56, 4.388], [1.259, 4.445, 4.383], [-2.522, 3.568, 4.406], [-3.775, 8.001, 4.403], [-5.038, 7.128, 4.417], [0.001, 0.001, 4.422], [-1.256, 4.45, 4.427], [-3.769, 4.462, 4.431], [-6.317, 7.999, 4.436], [1.248, 1.799, 5.595], [0.003, 2.659, 5.594], [-7.599, 6.195, 5.61], [-1.265, 1.794, 5.604], [-2.481, 6.256, 5.632], [-2.51, 2.664, 5.636], [-6.298, 5.337, 5.632], [-5.031, 6.244, 5.663], [-1.239, 5.346, 5.707], [-7.568, 9.789, 5.723], [-6.34, 8.869, 5.741], [-3.735, 5.381, 5.746], [-8.865, 8.063, 6.796], [-7.708, 7.09, 6.797], [1.201, 4.489, 6.821], [-4.897, 3.594, 6.836], [0.083, 3.496, 6.825], [-2.456, 3.49, 6.902], [-5.996, 4.667, 6.976], [-5.346, 6.881, 7.027], [-6.483, 7.849, 7.069], [-3.661, 4.379, 7.067], [-0.035, 0.183, 7.088], [-1.192, 4.227, 7.157], [-4.399, 7.577, 7.744], [-5.631, 5.75, 7.79], [-2.537, 6.294, 7.805], [-7.935, 6.266, 7.785], [-8.611, 8.879, 7.885], [-2.64, 2.614, 7.965], [0.358, 2.68, 7.988], [-1.546, 1.703, 8.009], [-6.608, 8.065, 8.476], [-0.004, 0.019, 8.501], [-3.764, 4.59, 8.49], [-1.156, 4.349, 8.567], [-8.112, 6.014, 9.795], [-2.454, 6.009, 9.818], [0.772, 3.913, 10.027], [-2.165, 3.152, 11.753], [-5.369, 5.799, 11.778], [-8.652, 8.438, 11.814], [-3.715, 4.53, 13.018], [-7.082, 7.017, 13.049], [-0.395, 2.234, 13.098], [-4.124, 7.57, 14.283], [-7.48, 9.984, 14.328], [-0.797, 5.177, 14.346], [-3.665, 4.644, 15.592], [-7.0, 7.095, 15.594], [-0.331, 2.319, 15.626], [-5.458, 5.684, 16.857], [-8.853, 8.054, 16.87], [-2.136, 3.297, 16.947], [-5.823, 8.75, 18.123], [0.881, 3.975, 18.192], [-2.485, 6.374, 18.185], [-5.375, 5.903, 19.346], [-8.689, 8.205, 19.342], [-1.973, 3.512, 19.452]]}, "structure_relaxed_in_r2scan": {"lattice_angstrom": [[2.518, 3.561, 0.0], [-10.071, 7.121, 0.0], [-3.922, 3.02, 33.555]], "species": ["Ga", "Ga", "Ga", "La", "La", "La", "Ga", "Ga", "O", "O", "O", "O", "O", "O", "O", "O", "O", "O", "O", "O", "C", "C", "C", "C", "C", "C", "C", "C", "C", "C", "C", "C", "C", "C", "C", "C", "C", "C", "C", "C", "C", "C", "C", "C", "C", "C", "C", "C", "C", "C", "C", "C", "C", "C", "C", "C", "C", "C", "C", "C", "C", "C", "C", "C", "C", "C", "C", "C", "C", "C", "C", "C", "C", "C", "C", "C", "C", "C", "C", "C", "C", "C", "C", "C", "C", "C", "C", "C", "C", "C", "C", "C", "C", "C", "C", "C", "C", "C", "C", "C", "C", "C", "C", "C", "C", "C", "C", "C", "C", "C", "C", "C", "C", "C", "C", "C", "C", "C", "C", "C", "C", "C", "C", "C", "C", "C", "C", "C", "C", "C", "C", "C", "C", "C", "C", "C", "C", "C", "C", "C", "C", "C", "C", "C", "C", "C", "C", "C", "C", "C", "C", "C", "C", "C", "C", "C", "C", "C", "C", "C", "C", "C", "C", "C", "C", "C", "C", "C", "C", "C", "C", "C", "C", "C", "C", "C", "O", "O", "O", "O", "O", "O", "O", "O", "O", "O", "O", "O", "La", "La", "La", "Ga", "Ga", "Ga", "Ga", "Ga", "Ga", "La", "La", "La", "Ga", "Ga", "Ga", "Ga", "Ga", "Ga", "La", "La", "La", "Ga", "Ga", "Ga"], "cartesian_positions_angstrom": [[0.198, 1.746, -12.833], [-6.497, 6.283, -12.83], [-3.128, 4.023, -12.861], [-3.516, 6.755, -11.337], [-6.933, 9.349, -11.359], [-0.273, 4.825, -11.34], [0.084, 1.68, -10.385], [-6.389, 6.34, -10.385], [-7.537, 10.543, -9.642], [-0.068, 3.449, -9.629], [-3.693, 4.518, -9.656], [-6.226, 4.576, -9.628], [-6.317, 8.159, -9.644], [-2.6, 3.504, -9.656], [-7.747, 6.364, -9.199], [-1.402, 1.762, -9.225], [-1.328, 5.348, -9.129], [-2.456, 6.223, -9.13], [-4.9, 6.258, -9.225], [-8.622, 8.777, -9.203], [-0.013, 0.103, -8.251], [-0.027, 3.67, -8.225], [-6.284, 7.916, -8.253], [-3.748, 7.909, -8.226], [-1.293, 0.953, -8.141], [-3.783, 4.397, -8.142], [-2.517, 3.619, -8.142], [-7.579, 7.112, -8.105], [-5.003, 7.066, -8.139], [-8.79, 8.031, -8.106], [-2.474, 7.084, -8.036], [-1.305, 4.487, -8.037], [-7.558, 9.794, -7.013], [-6.295, 8.906, -7.012], [-0.009, 2.68, -6.968], [-6.29, 5.34, -6.968], [-7.556, 6.214, -6.918], [-2.511, 2.658, -6.918], [-3.786, 5.359, -6.918], [-1.26, 1.799, -6.902], [1.256, 1.806, -6.917], [-5.038, 6.217, -6.902], [-2.516, 6.22, -6.83], [-1.259, 5.352, -6.831], [0.006, 0.005, -5.704], [-6.301, 8.009, -5.705], [0.004, 3.572, -5.677], [-1.251, 0.896, -5.668], [-7.554, 7.116, -5.668], [-3.781, 8.005, -5.68], [-8.813, 8.022, -5.669], [-2.516, 3.569, -5.655], [-3.78, 4.443, -5.658], [-5.042, 7.119, -5.668], [-1.254, 4.453, -5.622], [-2.525, 7.122, -5.623], [-7.553, 9.791, -4.427], [-6.298, 8.903, -4.426], [0.002, 2.669, -4.415], [-7.556, 6.233, -4.41], [-6.3, 5.342, -4.415], [-1.256, 1.776, -4.405], [-2.516, 2.666, -4.401], [1.258, 1.779, -4.409], [-5.042, 6.234, -4.406], [-3.78, 5.344, -4.403], [-1.258, 5.343, -4.382], [-2.522, 6.232, -4.384], [-7.553, 7.121, -3.147], [-6.294, 8.011, -3.147], [-2.518, 7.121, -3.147], [-3.777, 4.451, -3.147], [-5.036, 7.121, -3.147], [-3.777, 8.011, -3.147], [-2.518, 3.561, -3.147], [-1.259, 4.451, -3.147], [-7.553, 10.682, -3.147], [-8.812, 8.011, -3.147], [0.0, 3.561, -3.147], [-1.259, 0.89, -3.147], [-6.294, 8.902, -1.888], [-7.553, 6.231, -1.888], [-3.777, 5.341, -1.888], [-2.518, 6.231, -1.888], [-6.294, 5.341, -1.888], [-5.036, 6.231, -1.888], [-1.259, 5.341, -1.888], [-2.518, 2.67, -1.888], [-8.812, 8.902, -1.888], [-7.553, 9.792, -1.888], [-1.259, 1.78, -1.888], [0.0, 2.67, -1.888], [-7.553, 7.121, -0.629], [-6.294, 8.011, -0.629], [-2.518, 7.121, -0.629], [-3.777, 4.451, -0.629], [-5.036, 7.121, -0.629], [-3.777, 8.011, -0.629], [-2.518, 3.561, -0.629], [-1.259, 4.451, -0.629], [-7.553, 10.682, -0.629], [-8.812, 8.011, -0.629], [0.0, 3.561, -0.629], [1.259, 4.451, -0.629], [-6.294, 8.902, 0.629], [-7.553, 6.231, 0.629], [-3.777, 5.341, 0.629], [-2.518, 6.231, 0.629], [-6.294, 5.341, 0.629], [-5.036, 6.231, 0.629], [-1.259, 5.341, 0.629], [-2.518, 2.67, 0.629], [-8.812, 8.902, 0.629], [-7.553, 9.792, 0.629], [-1.259, 1.78, 0.629], [0.0, 2.67, 0.629], [-7.553, 7.121, 1.888], [-6.294, 8.011, 1.888], [-2.518, 7.121, 1.888], [-3.777, 4.451, 1.888], [-5.036, 7.121, 1.888], [-3.777, 8.011, 1.888], [-2.518, 3.561, 1.888], [-1.259, 4.451, 1.888], [-7.553, 10.682, 1.888], [-8.812, 8.011, 1.888], [0.0, 3.561, 1.888], [1.259, 4.451, 1.888], [-6.294, 8.902, 3.147], [-7.553, 6.231, 3.147], [-3.777, 5.341, 3.147], [-2.518, 6.231, 3.147], [-6.294, 5.341, 3.147], [-5.036, 6.231, 3.147], [-1.259, 5.341, 3.147], [-2.518, 2.67, 3.147], [-8.812, 8.902, 3.147], [-7.553, 9.792, 3.147], [-1.259, 1.78, 3.147], [0.0, 2.67, 3.147], [-8.81, 8.009, 4.379], [-7.569, 7.1, 4.381], [-0.003, 3.566, 4.386], [-5.023, 3.56, 4.392], [1.26, 4.444, 4.386], [-2.52, 3.57, 4.406], [-3.773, 8.004, 4.411], [-5.034, 7.125, 4.428], [0.005, 0.004, 4.427], [-1.254, 4.448, 4.428], [-3.771, 4.46, 4.436], [-6.315, 7.992, 4.441], [1.248, 1.797, 5.599], [0.004, 2.659, 5.598], [-7.602, 6.199, 5.614], [-1.262, 1.794, 5.606], [-2.483, 6.253, 5.634], [-2.51, 2.665, 5.638], [-6.306, 5.337, 5.653], [-5.029, 6.238, 5.682], [-1.24, 5.341, 5.712], [-7.569, 9.791, 5.732], [-6.341, 8.871, 5.748], [-3.735, 5.374, 5.752], [-8.862, 8.067, 6.808], [-7.712, 7.088, 6.808], [1.202, 4.492, 6.831], [-4.901, 3.587, 6.843], [0.085, 3.498, 6.836], [-2.448, 3.491, 6.91], [-6.002, 4.658, 6.998], [-5.338, 6.87, 7.055], [-6.478, 7.83, 7.093], [-3.665, 4.362, 7.086], [-0.033, 0.182, 7.089], [-1.19, 4.24, 7.156], [-4.388, 7.56, 7.783], [-5.624, 5.741, 7.819], [-2.527, 6.239, 7.777], [-7.945, 6.226, 7.764], [-8.596, 8.882, 7.891], [-2.621, 2.61, 7.971], [0.366, 2.697, 7.994], [-1.53, 1.706, 8.013], [-6.615, 8.034, 8.515], [0.009, 0.014, 8.513], [-3.776, 4.544, 8.528], [-1.147, 4.371, 8.579], [-8.056, 6.049, 9.767], [-2.479, 6.075, 9.794], [0.771, 3.928, 9.995], [-2.136, 3.251, 11.806], [-5.379, 5.815, 11.861], [-8.717, 8.398, 11.897], [-3.702, 4.585, 13.122], [-7.073, 7.064, 13.129], [-0.392, 2.306, 13.196], [-4.129, 7.606, 14.35], [-7.491, 10.037, 14.386], [-0.802, 5.214, 14.402], [-3.7, 4.631, 15.66], [-7.07, 7.04, 15.648], [-0.387, 2.286, 15.711], [-5.367, 5.842, 16.921], [-8.777, 8.206, 16.955], [-2.046, 3.471, 17.037], [-5.809, 8.808, 18.122], [0.9, 4.047, 18.237], [-2.465, 6.446, 18.222], [-5.43, 5.852, 19.412], [-8.727, 8.175, 19.436], [-2.045, 3.464, 19.546]]}}], "notes_on_the_results": {"notes": ["the search could add or remove atoms at the chemical potentials given, as if from a reservoir, and the interface energy includes what that gained; had the two crystals been their only source, with pure elements left over, the same cells would give −0.93 J/m², or less if those elements reacted in turn"]}, "run_times": ["structure search with the learned potential PET-MAD, 2 runs (212 to 232 atoms): 1,021 to 1,354 s each on 16 vCPUs (Intel Xeon).", "r²SCAN relaxation in our DFT code (212 atoms): 893 s on 16 vCPUs (AMD EPYC).", "r²SCAN single point in our DFT code (212 atoms): 607 s on 16 vCPUs (AMD EPYC)."]}